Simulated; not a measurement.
{"formula": "Pd8PtCu2", "space_group": "C2/m", "property": "Bader charges", "method": {"name": "r²SCAN, with Bader's analysis of the density", "program": "our DFT code", "known_error": "In our tests on over 100 crystals, our DFT code's and VASP's mean charges of an element differed by 0.01 e in the median, and by about 0.3 e at most, in perchlorates, where our DFT code's match a calculation with all the electrons."}, "notes": ["Sites are numbered by element in the order of the structure's list, and are given only where an element's atoms differ by 0.05 e or more.", "A Bader charge is not an oxidation state: in a salt it's usually smaller, and in an alloy it also counts how the atoms share the space.", "Our own script averages the atoms' charges, and gives any maximum of the density on a bond between two like atoms of a non-metal or metalloid to those atoms.", "Electrons between the atoms, as in an electride, count as an atom's unless the density has a maximum there.", "The values leave out spin–orbit coupling."], "caution": "The crystal's structure or ground state is in some doubt; see the notes after the results.", "structure": {"cell": {"a": 13.961, "b": 3.856, "c": 6.098, "beta": 105.21}, "sites": [["Pd", "4i", 0.0911, 0, 0.4486], ["Pd", "4i", 0.1821, 0, 0.9124], ["Pd", "4i", 0.2719, 0, 0.3658], ["Pd", "4i", 0.4553, 0, 0.2647], ["Pt", "2a", 0, 0, 0], ["Cu", "4i", 0.3625, 0, 0.8177]], "relaxed_in": "r²SCAN", "starting_structure": "a calculated one from the Alexandria database"}, "values": {"mean_charges_e": {"Pd": -0.05, "Pt": -0.29, "Cu": 0.34}, "charges_of_unlike_sites_e": {"Pd1": -0.04, "Pd2": -0.06, "Pd3": -0.07, "Pd4": -0.01}, "mean_basin_volumes_Å3": {"Pd": 14.9, "Pt": 16.9, "Cu": 10.9}}, "ground_state": {"method": "r²SCAN", "program": "our DFT code", "energy_above_hull_meV_per_atom": 10, "magnetic_order": "ferromagnetic", "kind_of_order_is_decided_in_this_method": false}, "notes_on_the_results": {"notes": ["The remaining notes are on the crystal's structure and ground state.", "The magnetic order is undecided, since the lowest states are too close to rank with confidence. DFT often gives a metal weak moments that the real one lacks, so this one's may not be real.", "Spin–orbit coupling takes the ground state's largest spin moment from 0.12 to 0.04 μB."]}, "run_times": {"this_property": ["Our DFT code, r²SCAN single point with Bader charges (11 atoms, 600 k-points, spin-polarised): 82 s on 16 vCPUs (AMD EPYC)."]}}